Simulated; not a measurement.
{"defect": "Sn in place of In", "place": "6.6 Å into the amorphous In₃GaZn₂O₈ from interface 1, amorphous In₃GaZn₂O₈ under amorphous Al₂O₃", "stack": "amorphous Al₂O₃ on amorphous In₃GaZn₂O₈", "series": ["Sn on the In site of amorphous In₃GaZn₂O₈ in a stack of amorphous Al₂O₃ on amorphous In₃GaZn₂O₈, by its depth at interface 1, amorphous In₃GaZn₂O₈ under amorphous Al₂O₃"], "model": "The clean cell has 270 atoms and is 11.0 × 11.0 Å in the plane. It repeats 15 Å of amorphous In₃GaZn₂O₈ and 12 Å of amorphous Al₂O₃, with no vacuum. The periodic stack has 15 Å of amorphous In₃GaZn₂O₈ and 12 Å of amorphous Al₂O₃, with two abrupt interfaces and no hydrogen. Both glasses were melted and quenched together, with walls to keep their cations from mixing, on the learned potential NEP89, and then annealed on the learned potential PET-MAD, while a restraint kept the layers from polarising along the normal. This one was chosen from 8 that r²SCAN relaxed, by their energies, gaps, built-in fields and odd coordinations. It was quenched as InGaZnO₄, and In then replaced half of the Ga, evenly in depth and on the sites with more neighbours. r²SCAN aged it by keeping whichever of 882 local disturbances lowered it, and relaxed its atoms and its period at a fixed area. The glass rearranged on that replacement, with atoms moving by up to 2.1 Å, so a site may have other neighbours than in the InGaZnO₄ stack. It is one model of many possible local structures.", "method": "Plane-wave PAW DFT in our DFT code, with waves that fade out about a cutoff of 510 eV and end at 561, the one k-point (¼, ¼, ¼) and 0.01 eV of Gaussian smearing. The meta-GGA r²SCAN and the screened hybrid HSE06 each relaxed all the atoms, at a fixed lattice. The learned potential PET-MAD, which knows no charge, relaxed 44 starts near this site and proposed 10 forms. Rough neutral single points, and then the relaxed states' orbitals, suggested which charges could be stable with the Fermi level between about -0.1 and 2.5 eV on HSE06's scale below. No charge past ±4 was tried, nor past ±2 in a cell that differs from the clean one only by an O atom or an added H. r²SCAN relaxed the likeliest forms, and some that were built by rule, with the charge +1 or 0. In each charge that it held, it also relaxed any new form among the lowest two that another learned potential found from those forms and 32 or more distortions. That search had two rounds, whose starts and forms are counted together, repeats included. The second had more and other distortions, and handed up to twice as many forms to r²SCAN. HSE06 relaxed the lowest of them and further starts, with the charge +1 or 0. Each charge's lowest state was then solved again, in every functional, with a free spin and a search for lower electronic states. A charge counts only if it stays at the defect. Its periodic images are removed by this study's own solution of Komsa and Pasquarello's model, with a Gaussian charge and a fitted dipole between layers of calculated permittivity, lined up at the far atoms. As a check, HSE06 relaxed each state again in a cell of twice the area, without that search. A layer's band edges are calculated apart, in the same functional on a k-mesh, and lined up by the potential at its inner atoms. They are the bulk material's, and lack a thin layer's confinement, though a monolayer's are those of the lone sheet. A crystal's have r²SCAN's shift from spin–orbit coupling, which nothing else has, and a glass's lie in the tails of its bands. No energy has vibrations or temperature.", "known_errors": "Against 10 measured levels of dangling bonds at Si and SiC under SiO₂, HSE06 was 0.58 eV off on average (28% of the gap). That failed our check, as it did no better between like cases than predicting no change. On Si its +1/0 levels were on average 0.31 eV too low (28%), and its 0/−1 levels 0.13 eV too high (12%). On SiC those of a C adatom over a second-layer C, which may not be the measured centre, were 2.01 eV too high (62%). Against 46 measured levels of main-group defects in bulk crystals, placed in the middle of such stacks' channels, HSE06 gave a value for 43, and was 0.13 eV off on average (7% of the gap). That missed our marks, but beat predicting no change between like cases. Against 24 measured levels of transition metals placed likewise, HSE06 was 0.18 eV off on average (13% of the gap). That passed our check. Against 9 measured levels in insulators, which are less surely assigned, HSE06 gave a value for 7, and was 0.54 eV off on average (8% of the insulator's calculated gap), mostly too low. That missed our marks, but beat predicting no change between like cases. Against 36 measured valence offsets at insulators, HSE06 was 0.73 eV off on average (36% of their size), mostly too low. That missed our marks, but beat predicting no change between like cases. HSE06's isotropic hyperfine couplings were a median of 22% from 9 measured ones. That missed our marks, but beat predicting no change between like cases. A 4×4 k-mesh moved r²SCAN's formation energies of seven defects by up to 0.03 eV (about 1%) in a stack on Si that is 12 Å wide, and a Si vacancy's by 0.18 eV (about 5%) in one of 11 Å. The search for forms had one round unless the method says two, and it can miss a lower one, above all in a glass. After one round, a harder search put some charge over 0.1 eV lower in r²SCAN in 18 of 70 random defects, by 0.55 eV on average (19% of those formation energies) and up to 1.3. After two, a third round did so in 8 of 50 others, by 0.47 eV on average (23% of those formation energies) and up to 1.0. A state with fewer than two unpaired electrons had our DFT code's light search for lower electronic states, and its standard one lowered none of 180 such states. In 139 defects, VASP's r²SCAN levels on the same structures differed by 0.02 eV on average (0.8% of the first layer's HSE06 gap).", "notes": ["None of the other charges that were tried gave HSE06 a deep level in that range. This cell can't show a shallow level.", "In HSE06 the valence band of amorphous Al₂O₃ reaches into the gap of amorphous In₃GaZn₂O₈, to 0.13 eV, so a level or a Fermi level under that lies in that band."], "conventions": "Edges, levels and orbitals count from each functional's own valence edge of amorphous In₃GaZn₂O₈, where that layer comes nearest to the defect. A formation energy has the Fermi level there, and exchanges atoms with grey Sn and tetragonal In. A solid element has its r²SCAN structure, a dense k-mesh, and no spin unless it's Cr, Mn, Fe, Co or Ni. A hybrid's energy for a metal is a doubtful zero, as the program often warned there of an unstable state, and its search lowered Co and Ni by 0.1 to 0.3 eV an atom. Atoms keep their numbers in the clean stack. The near atoms' places count from the defect's centre, with z across the layers. Each is at its periodic image nearest that, so a bond may cross the cell's edge. An IAO charge is an atom's charge in our DFT code's intrinsic atomic orbitals.", "the_site_in_the_clean_stack_in_HSE06": {"atoms": [{"atom": "In29", "bonds_angstrom": ["O 2.118", "O 2.140", "O 2.146", "O 2.213", "O 2.221", "O 2.279"], "iao_charge": 1.17}]}, "band_edges_eV": {"HSE06": {"amorphous In₃GaZn₂O₈": {"valence": 0.0, "conduction": 2.26}, "amorphous Al₂O₃": {"valence": 0.13, "conduction": 5.56}}, "HISS": {"amorphous In₃GaZn₂O₈": {"valence": 0.0, "conduction": 3.19}, "amorphous Al₂O₃": {"valence": 0.04, "conduction": 6.54}}, "TASK": {"amorphous In₃GaZn₂O₈": {"valence": 0.0, "conduction": 2.07}, "amorphous Al₂O₃": {"valence": 0.01, "conduction": 6.13}}, "r²SCAN": {"amorphous In₃GaZn₂O₈": {"valence": 0.0, "conduction": 1.18}, "amorphous Al₂O₃": {"valence": 0.13, "conduction": 4.5}}}, "lowest held charges as the Fermi level rises through the gap of amorphous In₃GaZn₂O₈": {"HSE06": ["+1"], "HISS": ["+1"], "TASK": ["+1"], "r²SCAN": ["+1"]}, "charge_states": [{"charge": "+1", "formation_energy_eV": {"HSE06": -2.59, "HISS": -3.01, "r²SCAN": -1.65}, "in_HSE06": {"net_spin_moment_mu_B": 0, "atoms": [{"atom": "Sn271", "bonds_angstrom": {"O64": 2.033, "O261": 2.035, "O110": 2.069, "O263": 2.11, "O245": 2.122, "O104": 2.122}, "iao_charge": 1.71}], "new_bonds_angstrom": {"O64–Sn271": 2.03, "O104–Sn271": 2.12, "O110–Sn271": 2.07, "O245–Sn271": 2.12, "O261–Sn271": 2.03, "O263–Sn271": 2.11}, "largest_move_of_a_host_atom_angstrom": {"within 5 Å": 0.15, "beyond": 0.11}, "included_correction_for_periodic_images_eV": 0.06, "near_atoms_angstrom": {"Sn271": [0.0, 0.0, 0.0], "O64": [-0.02, 0.67, -1.92], "O261": [1.88, 0.72, 0.33], "O110": [0.74, -1.93, -0.08], "O263": [-2.01, -0.46, -0.42], "O245": [-0.48, 1.89, 0.84], "O104": [-0.34, -0.57, 2.02], "Zn60": [-2.07, 0.74, -2.01], "In10": [-2.5, -0.69, 1.85], "In38": [0.11, -2.63, 1.84], "In37": [2.68, 1.29, -1.58], "In36": [1.34, 3.04, 0.81], "Zn43": [-0.47, 1.91, 2.9], "O203": [2.41, -0.59, -2.47], "O95": [-1.89, 2.62, -1.44], "In39": [2.85, 0.32, 2.12], "O132": [-2.04, -2.72, 1.18]}}, "change of HSE06's formation energy in a cell of twice the area, eV": 0.0, "higher_forms_without_the_electronic_search": {"r²SCAN": [{"eV_higher": 0.1, "net_spin_moment_mu_B": 0, "new_bonds_angstrom": {"In37–O64": 2.36, "Zn60–O68": 2.26, "O64–Sn271": 2.03, "O104–Sn271": 2.14, "O110–Sn271": 2.09, "O245–Sn271": 2.11, "O261–Sn271": 2.04, "O263–Sn271": 2.09}, "broken_bonds_angstrom": {"Zn60–O64": 3.1, "O97–Al187": 2.44, "Al165–O222": 2.69}}]}}], "charges_tried_and_not_held": {"HSE06": {"0": "an electron lay in the stack's own empty states, wholly or in part"}, "r²SCAN": {"0": "an electron lay in the stack's own empty states, wholly or in part"}}, "agreement_of_the_functionals": {"formation_energies_of_one_sign": "1 of 1"}, "run_times": ["r²SCAN relaxation in our DFT code, 10 runs (270 atoms): 64 to 609 s each on 16 vCPUs (AMD EPYC, Intel Xeon).", "search of the defect's forms with the learned potential PET-MAD, 2 runs (270 atoms): 157 to 177 s each on 16 vCPUs (Intel Xeon).", "r²SCAN single point with a search for lower states in our DFT code, 2 runs (270 atoms): 129 to 238 s each on 16 vCPUs (AMD EPYC, Intel Xeon).", "r²SCAN rough single points on the proposed forms in our DFT code, 2 runs (270 atoms): 45 to 220 s each on 16 vCPUs (AMD EPYC, Intel Xeon).", "relaxations with a learned potential, and not DFT, 2 runs (270 atoms): 7 to 12 s each on one shared H100.", "HSE06 relaxation in our DFT code, 4 runs (270 to 540 atoms): 24 to 32 s each on one H200.", "HSE06 single point with a search for lower states in our DFT code (270 atoms): 598 s on 32 vCPUs (AMD EPYC).", "HSE06 single point with a search for lower states in our DFT code (270 atoms): 37 s on one H200.", "HISS single point with a search for lower states in our DFT code (270 atoms): 52 s on one H200.", "HISS single point with a search for lower states in our DFT code (270 atoms): 909 s on 32 vCPUs (Intel Xeon).", "TASK single point with a search for lower states in our DFT code, 2 runs (270 atoms): 136 to 141 s each on 16 vCPUs (AMD EPYC).", "HSE06 relaxation in our DFT code (540 atoms): 46 s on one H100."]}